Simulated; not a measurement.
{"material": "amorphous SiO₂/largely crystalline HfO₂ with an oxide layer of 50% Mo and 50% Pr", "family": "dipole layers between amorphous silica and largely crystalline hafnia", "design": {"dopant": "Pr", "codopant": "Mo", "share": 50}, "added_cations_1e14_per_cm2": {"Mo": 3.63, "Pr": 3.63}, "method": "Learned potentials made this structure. NEP89 quenched the two films, and PET-MAD relaxed them, and then, with every mass set to 25 u, melted the middle of the stack at 5000 K, held it at 3200 K for 4.5 ps, cooled it to 1400 K in 9 ps and then to 100 K, and relaxed it. r²SCAN in our DFT code at 500 eV (PAW, Γ point, dipole correction) then relaxed it for up to 12 steps, towards 0.12 eV/Å. Atoms tagged 0 stayed where the potentials put them, and those tagged 2 moved as one body. The undoped stacks' and crystalline oxides' values were calculated beforehand in our DFT code, with the same PAW files. A threshold shift is the vacuum step of a blank, which is the same stack with a layer of HfO₂, less this stack's. The learned potential is poor for open 4f shells, so it melted La in place of Pr, and only the DFT relaxation tells the two apart. There Pr is trivalent, with its 4f electrons held in the core, so their levels are left out of the gap.", "check_against_measurements": "This method missed its check: for six elements, differences between mean shifts were 0.32 V off, where 0.25 was allowed and predicting no change gives 0.44. That supports a large change's direction, and not its size. The other quantities are unchecked. No measured shift was compared for Mo. No measured shift was compared for Pr.", "limits": "There is no silicon channel, gate metal or fixed charge, and the layer was put at the interface by hand. The potentials have no explicit long-range electrostatics. PET-MAD's energies favour large dipoles more than r²SCAN's do, so it probably exaggerates differences between layers. The slab's free faces can set its gap. The melt's height is fixed by an assumed volume for each oxide, which the added thickness mostly repeats.", "note": "This is one small glass. Its step scatters from glass to glass by 0.6 to 1.2 V, depending on the layer, so only the mean of many is a prediction. A state's shares are as our DFT code divides it among the atoms, and another division would give other shares.", "caution": "Some of these results are doubtful; see the notes after them.", "zero_of_the_shifts": "The blank only adds HfO₂ to HfO₂, which should shift nothing, yet its vacuum step lies 0.26 ± 0.05 V from that of the stack with no layer, for an unknown cause. So the zero of these shifts is unsure by about that much, and those from the blank were mostly more negative than the measured ones.", "threshold_shift_of_all_cells_V": {"mean": -0.447, "standard_error": 0.077, "cells": 127, "mean_from_the_stack_with_no_layer": -0.185}, "r2SCAN": {"vacuum_step_hafnia_less_silica_eV": -1.615, "slab_gap_eV": 2.159, "highest_filled_state_shares": {"O": 0.95, "Si": 0.02, "Hf": 0.01, "Mo": 0.0, "Pr": 0.01}, "lowest_empty_state_shares": {"O": 0.38, "Si": 0.0, "Hf": 0.03, "Mo": 0.58, "Pr": 0.01}, "threshold_shift_V": -0.03, "largest_force_left_eV_per_angstrom": 0.088, "dopants": {"Mo": {"effective_coordination_number": 4.38, "oxygen_bond_angstrom": 1.83, "share_of_its_oxygens_on_Si": 0.1, "share_of_its_oxygens_on_Hf": 0.6}, "Pr": {"effective_coordination_number": 5.8, "oxygen_bond_angstrom": 2.432, "share_of_its_oxygens_on_Si": 0.26, "share_of_its_oxygens_on_Hf": 0.57}}, "Si_O_Si_bridges": 45, "oxygens_on_one_Si": 6, "O_O_bonds": 0}, "structure_from_the_learned_potentials": {"cell_angstrom": [10.5, 10.5, 30.0], "elements": "O O O O O O Si Si Si O O O Si O Si Si Si Si O O O O O Si O O O Si O O Si O O O Si O O O Si O O Si O O O O O Si Si O Si O O O O O Si O O Si O Si O Si Si Si O O Si O O O O Hf Hf O Hf Hf O O Hf O O O Hf O O O O O O O Hf O Hf O O O O O Hf Hf O O O Hf Hf Hf O Hf O Hf O O O Hf O Hf O O O O O Hf O O O O O Hf O O Hf O Hf O O O Hf O O Hf Hf O O Mo O O O O Pr Mo O O O O Pr Mo O O O Pr O O O Mo O O Pr O", "tags": "11001100000011010001100001110101101101101100000100001011100001010101011112222112122221212122212121222122211211112112121221211112221211111111221211111111111111111111111111", "positions_angstrom": [[0.624, 5.731, 12.047], [3.911, 7.883, 10.39], [2.245, 6.961, 5.934], [9.739, 0.756, 5.147], [0.398, 1.237, 10.997], [6.236, 10.315, 10.527], [4.377, 3.445, 6.715], [8.325, 4.834, 6.495], [2.793, 5.748, 6.862], [3.972, 4.904, 6.083], [1.731, 2.239, 8.785], [9.006, 8.667, 5.475], [8.58, 9.365, 13.209], [2.597, 9.752, 11.722], [6.05, 4.673, 8.723], [7.361, 0.676, 11.291], [5.438, 9.182, 6.551], [8.047, 7.608, 6.272], [8.058, 1.578, 6.918], [2.633, 2.078, 11.341], [4.785, 8.702, 12.75], [2.16, 9.079, 7.684], [0.265, 2.458, 6.724], [9.608, 6.411, 8.506], [4.755, 3.789, 8.275], [7.064, 4.025, 9.788], [2.71, 7.151, 12.633], [10.108, 10.348, 10.864], [3.973, 8.956, 5.876], [8.864, 4.149, 11.762], [6.451, 1.424, 6.795], [7.042, 2.228, 11.55], [3.151, 10.383, 15.193], [10.213, 9.863, 7.354], [10.119, 4.906, 11.103], [0.605, 3.781, 10.457], [1.187, 9.284, 5.277], [5.447, 5.974, 9.481], [3.452, 0.636, 11.439], [9.506, 5.06, 7.608], [9.507, 5.97, 10.036], [2.256, 5.64, 12.158], [5.422, 9.258, 8.194], [1.712, 4.614, 7.334], [3.032, 2.526, 6.601], [6.487, 8.022, 6.145], [5.645, 2.652, 6.083], [3.898, 6.423, 9.684], [9.346, 2.083, 6.058], [3.34, 6.514, 8.174], [2.411, 8.58, 6.148], [6.914, 4.845, 7.342], [7.531, 0.022, 12.751], [8.411, 7.38, 7.881], [0.414, 9.436, 9.807], [8.659, 0.357, 10.363], [1.336, 2.363, 10.344], [0.404, 7.352, 8.277], [8.251, 6.157, 5.558], [1.647, 2.975, 7.356], [6.047, 0.08, 5.992], [3.45, 8.37, 11.868], [5.942, 1.275, 8.328], [7.286, 3.838, 11.4], [10.173, 9.781, 5.733], [5.362, 0.039, 9.204], [8.738, 3.546, 5.574], [3.959, 0.461, 9.899], [0.667, 8.96, 8.298], [7.383, 7.16, 15.71], [9.912, 9.554, 12.264], [5.368, 9.599, 21.218], [9.568, 6.92, 20.548], [2.112, 4.497, 23.321], [9.109, 4.491, 23.327], [0.36, 0.356, 23.029], [0.366, 7.08, 24.422], [7.368, 2.788, 20.78], [7.065, 6.495, 18.682], [7.364, 5.606, 23.042], [7.396, 3.172, 17.223], [7.364, 0.357, 23.036], [5.615, 5.937, 24.853], [0.345, 3.077, 22.838], [3.862, 1.828, 24.422], [5.119, 6.956, 20.611], [2.11, 0.688, 24.839], [9.784, 5.874, 14.829], [5.609, 3.125, 24.806], [0.025, 2.606, 15.639], [2.121, 8.38, 24.785], [3.88, 8.33, 22.833], [0.357, 1.829, 24.421], [0.528, 4.691, 19.216], [3.87, 7.083, 24.421], [2.026, 1.748, 20.506], [9.116, 8.378, 24.799], [5.572, 1.709, 20.999], [2.116, 5.941, 24.845], [2.104, 3.127, 24.788], [5.616, 9.742, 23.317], [8.956, 5.623, 19.241], [9.112, 0.682, 24.847], [3.865, 0.357, 23.027], [5.62, 8.379, 24.797], [8.908, 0.423, 19.055], [2.386, 5.938, 18.689], [5.615, 4.492, 23.33], [2.304, 9.399, 21.113], [3.737, 2.827, 20.769], [9.112, 4.262, 17.396], [5.649, 0.33, 19.55], [5.607, 0.682, 24.844], [10.329, 9.728, 19.848], [7.208, 9.722, 18.758], [7.36, 1.829, 24.429], [7.441, 4.146, 19.252], [9.111, 9.742, 23.32], [4.174, 9.222, 19.111], [9.119, 5.935, 24.851], [3.87, 3.078, 22.84], [4.892, 8.258, 15.228], [3.868, 5.604, 23.037], [3.694, 3.076, 17.348], [4.256, 6.478, 18.165], [5.6, 4.241, 21.109], [5.558, 3.912, 17.605], [9.103, 3.126, 24.805], [7.358, 3.075, 22.844], [2.114, 9.746, 23.313], [9.121, 4.095, 21.12], [0.362, 5.603, 23.036], [5.58, 5.223, 19.279], [3.643, 4.215, 19.292], [0.668, 8.032, 20.542], [0.634, 0.592, 14.448], [10.298, 0.05, 17.195], [8.249, 1.6, 16.279], [0.464, 3.151, 20.707], [2.114, 4.152, 21.297], [0.36, 8.328, 22.836], [7.368, 7.082, 24.428], [0.514, 3.364, 17.417], [7.37, 8.327, 22.838], [3.979, 2.735, 15.506], [4.001, 8.277, 20.792], [8.9, 9.857, 14.762], [2.161, 4.572, 17.123], [5.863, 0.232, 15.265], [7.4, 4.528, 15.656], [1.958, 0.122, 18.775], [8.636, 5.887, 16.059], [4.24, 0.826, 12.857], [2.996, 5.484, 10.667], [10.242, 2.139, 18.928], [1.976, 1.967, 17.442], [6.169, 6.676, 13.533], [4.623, 9.914, 14.43], [1.355, 7.64, 18.662], [2.671, 4.484, 13.162], [6.382, 4.796, 12.298], [5.961, 8.087, 17.377], [9.449, 6.658, 17.52], [4.181, 1.522, 18.782], [7.928, 7.924, 13.095], [9.838, 0.745, 15.609], [7.119, 1.73, 18.825], [8.661, 1.23, 20.846], [2.411, 2.409, 14.043], [2.592, 6.944, 20.651]]}, "structure_after_r2SCAN": {"cell_angstrom": [10.5, 10.5, 30.0], "elements": "O O O O O O Si Si Si O O O Si O Si Si Si Si O O O O O Si O O O Si O O Si O O O Si O O O Si O O Si O O O O O Si Si O Si O O O O O Si O O Si O Si O Si Si Si O O Si O O O O Hf Hf O Hf Hf O O Hf O O O Hf O O O O O O O Hf O Hf O O O O O Hf Hf O O O Hf Hf Hf O Hf O Hf O O O Hf O Hf O O O O O Hf O O O O O Hf O O Hf O Hf O O O Hf O O Hf Hf O O Mo O O O O Pr Mo O O O O Pr Mo O O O Pr O O O Mo O O Pr O", "tags": "11001100000011010001100001110101101101101100000100001011100001010101011112222112122221212122212121222122211211112112121221211112221211111111221211111111111111111111111111", "positions_angstrom": [[0.676, 5.818, 11.972], [3.953, 7.911, 10.375], [2.245, 6.961, 5.934], [9.739, 0.756, 5.147], [0.467, 1.298, 10.997], [6.32, 10.319, 10.517], [4.377, 3.445, 6.715], [8.325, 4.834, 6.495], [2.793, 5.748, 6.862], [3.972, 4.904, 6.083], [1.731, 2.239, 8.785], [9.006, 8.667, 5.475], [8.748, 9.48, 13.182], [2.688, 9.759, 11.769], [6.05, 4.673, 8.723], [7.43, 0.717, 11.265], [5.438, 9.182, 6.551], [8.047, 7.608, 6.272], [8.058, 1.578, 6.918], [2.73, 2.086, 11.357], [4.913, 8.682, 12.718], [2.16, 9.079, 7.684], [0.265, 2.458, 6.724], [9.608, 6.411, 8.506], [4.755, 3.789, 8.275], [7.087, 4.035, 9.77], [2.783, 7.184, 12.642], [10.186, 10.417, 10.822], [3.973, 8.956, 5.876], [8.941, 4.128, 11.729], [6.451, 1.424, 6.795], [7.069, 2.256, 11.535], [3.53, 10.451, 15.319], [10.213, 9.863, 7.354], [10.18, 4.928, 11.081], [0.712, 3.829, 10.466], [1.187, 9.284, 5.277], [5.47, 5.993, 9.458], [3.53, 0.629, 11.451], [9.506, 5.06, 7.608], [9.505, 5.968, 10.03], [2.295, 5.698, 12.136], [5.422, 9.258, 8.194], [1.712, 4.614, 7.334], [3.032, 2.526, 6.601], [6.487, 8.022, 6.145], [5.645, 2.652, 6.083], [3.929, 6.45, 9.668], [9.346, 2.083, 6.058], [3.34, 6.514, 8.174], [2.411, 8.58, 6.148], [6.914, 4.845, 7.342], [7.656, 0.102, 12.74], [8.411, 7.38, 7.881], [0.484, 9.484, 9.791], [8.729, 0.416, 10.333], [1.422, 2.402, 10.358], [0.404, 7.352, 8.277], [8.251, 6.157, 5.558], [1.647, 2.975, 7.356], [6.047, 0.08, 5.992], [3.545, 8.378, 11.872], [5.942, 1.275, 8.328], [7.348, 3.859, 11.375], [10.173, 9.781, 5.733], [5.411, 0.028, 9.21], [8.738, 3.546, 5.574], [4.015, 0.444, 9.916], [0.667, 8.96, 8.298], [7.717, 7.195, 15.508], [10.047, 9.626, 12.216], [5.968, 9.901, 20.855], [10.206, 7.244, 20.175], [2.733, 4.826, 22.944], [9.73, 4.82, 22.95], [0.981, 0.684, 22.652], [0.986, 7.409, 24.045], [7.983, 3.105, 20.423], [7.698, 6.833, 18.437], [7.984, 5.935, 22.665], [8.036, 3.423, 16.946], [7.984, 0.686, 22.659], [6.235, 6.266, 24.476], [0.965, 3.406, 22.461], [4.482, 2.156, 24.045], [5.707, 7.286, 20.225], [2.731, 1.016, 24.462], [10.255, 6.235, 14.437], [6.23, 3.454, 24.429], [0.555, 2.691, 15.3], [2.741, 8.709, 24.408], [4.5, 8.658, 22.457], [0.977, 2.158, 24.044], [1.165, 4.968, 18.813], [4.491, 7.412, 24.044], [2.643, 2.067, 20.121], [9.736, 8.707, 24.422], [6.164, 2.026, 20.695], [2.737, 6.27, 24.468], [2.724, 3.456, 24.411], [6.236, 10.071, 22.94], [9.582, 5.947, 18.891], [9.732, 1.011, 24.47], [4.485, 0.686, 22.65], [6.241, 8.708, 24.42], [9.492, 0.78, 18.571], [2.998, 6.246, 18.305], [6.236, 4.82, 22.953], [2.912, 9.735, 20.735], [4.338, 3.15, 20.397], [9.75, 4.534, 17.026], [6.224, 0.655, 19.228], [6.227, 1.011, 24.468], [10.932, 10.076, 19.428], [7.785, 10.06, 18.428], [7.98, 2.158, 24.052], [8.094, 4.44, 18.865], [9.732, 10.07, 22.943], [4.763, 9.537, 18.748], [9.739, 6.264, 24.474], [4.49, 3.407, 22.464], [5.11, 8.239, 15.148], [4.488, 5.933, 22.66], [4.339, 3.399, 16.979], [4.878, 6.784, 17.807], [6.237, 4.577, 20.733], [6.203, 4.229, 17.257], [9.723, 3.454, 24.428], [7.978, 3.404, 22.467], [2.734, 10.075, 22.937], [9.744, 4.448, 20.742], [0.982, 5.932, 22.659], [6.21, 5.544, 18.914], [4.257, 4.55, 18.933], [1.261, 8.406, 20.128], [1.157, 0.596, 14.137], [11.079, 0.113, 16.846], [9.022, 1.668, 16.511], [1.066, 3.438, 20.323], [2.712, 4.459, 20.922], [0.98, 8.657, 22.459], [7.988, 7.411, 24.051], [1.135, 3.643, 17.023], [7.99, 8.656, 22.462], [4.706, 3.0, 15.173], [4.582, 8.597, 20.431], [9.246, 10.053, 14.673], [2.789, 4.869, 16.736], [6.244, 0.068, 15.276], [8.083, 4.597, 15.27], [2.572, 0.444, 18.37], [9.168, 6.086, 15.702], [4.395, 0.8, 12.843], [3.049, 5.512, 10.664], [10.974, 2.413, 18.51], [2.624, 2.268, 16.897], [6.361, 6.731, 13.5], [4.896, 9.906, 14.417], [1.959, 7.947, 18.279], [2.684, 4.544, 13.145], [6.472, 4.845, 12.265], [6.563, 8.419, 17.107], [10.003, 6.919, 17.111], [4.763, 1.855, 18.446], [8.081, 8.052, 13.073], [10.452, 0.823, 15.353], [7.638, 2.056, 18.573], [9.376, 1.648, 20.4], [2.872, 2.489, 14.008], [3.188, 7.284, 20.272]]}, "notes_on_the_results": {"known_limit": "Where our DFT code holds a lanthanide's 4f shell in the core, it uses pslibrary's PAW files with an added f projector. That projector was set by agreement with VASP, so a repeat in VASP isn't wholly independent. "}, "run_times": ["melt and quench of 2 cells with the learned potential PET-MAD, 64 runs (170 atoms): 4,188 to 8,327 s each on 4 vCPUs (AMD EPYC).", "r²SCAN relaxation in our DFT code, 128 runs (170 atoms): 178 to 1,289 s each on 16 vCPUs (AMD EPYC, Intel Xeon).", "HSE06 single point in our DFT code, 4 runs (170 atoms): 519 to 1,327 s each on 16 vCPUs (AMD EPYC, Intel Xeon)."]}